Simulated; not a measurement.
{"material": "amorphous Pr₀.₉Sr₀.₁O₁.₄₅ on GaN", "family": "amorphous insulators on GaN and silicon carbide", "design": {"channel": "GaN", "host": "Pr", "guest": "Sr", "share": 0.1, "nitrogen": 0}, "what": "one cell of amorphous Pr₀.₉Sr₀.₁O₁.₄₅", "formula": "Pr34Sr4O55", "method": "Quenched from the melt with the learned potential PET-MAD, which also gave the vibrations, and relaxed with its cell in r²SCAN (our DFT code). The gap with vibrations is from one snapshot, so its difference from the gap at rest is noisy. A gap is at Γ. It passes over one filled level for every 20 anions, and up to as many empty ones that are spread over fewer than ten atoms. The optical permittivity is from r²SCAN in VASP.", "check_against_measurements": {"summary": "Barriers for holes were compared with 18 photoemission values from three groups, mostly of simple oxides on GaN. A change of insulator within one group's values was 0.63 eV off, against 1.03 eV for predicting no change, but among the metal oxides alone it was hardly better than predicting no change. Barriers for electrons failed the same check (1.6 eV off, no better than no change), and oxynitrides, the interface's own dipole and the other properties are unchecked.", "properties": {"barrier for holes": {"bar": "missed, with an error in a change of 0.63 eV, where 0.5 was allowed and predicting no change gives 1.03", "least_change_taken_as_resolved": "0.65 eV"}}, "failed": {"barrier for electrons": "an error in a change of 1.63 eV, against a bar of 0.50 and 1.60 for predicting no change"}}, "known_limit": "Against 12 measured cases on GaN and SiC, ten of this method's conduction edges were within about 0.8 eV, as often high as low. MgO's was about 3 eV too low, and that of an oxide of Al and Ti 1.5 eV too high. So a change in the barrier for electrons between insulators was no better than predicting none. Where our DFT code holds a lanthanide's 4f shell in the core, it uses pslibrary's PAW files with an added f projector. That projector was set by agreement with VASP, so a repeat in VASP isn't wholly independent.", "caveats": ["The learned potential treated Pr as La. DFT has Pr with its 4f shell in the core, so the edges leave out any 4f levels.", "By our own rule, a cell is partly crystallised if its cations' strongest Bragg peak is over half a perfect crystal's. Glassy ones have 0.15 to 0.4 of it, and some lie between.", "The hybrid's gaps of these glasses can miss those of real films by about 2 eV either way. Silica's is 9.9 eV against a measured 8.9 (Afanas'ev and Stesmans, 2000), and MgO's barriers on GaN are 2.3 eV for holes and 0.1 for electrons, against a measured 1.2 and 2.8 (Supardan and colleagues, 2019)."], "quench_ps": 13.8, "partly_crystallised": false, "density_g_cm3": 5.774, "optical_permittivity_zz": 3.905, "gap_ev": {"r2scan": 3.14, "hse06": 4.087, "dielectric_dependent_pbe0": 4.867, "dielectric_dependent_pbe0_with_vibrations": 4.668}, "cations": {"Pr": {"anions_around": 5.971, "median_bond_angstrom": 2.41}, "Sr": {"anions_around": 4.75, "median_bond_angstrom": 2.503}}, "largest_force_left_ev_angstrom": 0.014, "structure_from_learned_potential": {"lattice_angstrom": [[12.064, 0.0, 0.0], [0.0, 12.064, 0.0], [0.0, 0.0, 12.064]], "sites_fractional": [["Pr", 0.2584, 0.5739, 0.7647], ["Sr", 0.9436, 0.2581, 0.2816], ["Pr", 0.3943, 0.8051, 0.9333], ["Pr", 0.8216, 0.4835, 0.4459], ["O", 0.1805, 0.6069, 0.1876], ["Pr", 0.5781, 0.6519, 0.7057], ["Pr", 0.7585, 0.8411, 0.5771], ["Pr", 0.5137, 0.3462, 0.659], ["O", 0.1886, 0.2153, 0.8601], ["Pr", 0.5005, 0.9512, 0.4196], ["O", 0.554, 0.6987, 0.9009], ["O", 0.4263, 0.9968, 0.609], ["Pr", 0.3366, 0.5012, 0.1439], ["Sr", 0.5933, 0.3352, 0.2055], ["O", 0.5451, 0.9392, 0.9332], ["O", 0.0049, 0.3999, 0.4267], ["O", 0.4035, 0.6903, 0.1191], ["Pr", 0.3534, 0.3104, 0.9092], ["O", 0.2226, 0.7148, 0.9016], ["Sr", 0.2992, 0.2253, 0.387], ["Pr", 0.9522, 0.931, 0.0476], ["O", 0.367, 0.1643, 0.0346], ["Pr", 0.7545, 0.1547, 0.5387], ["O", 0.0809, 0.6614, 0.7239], ["O", 0.5809, 0.8983, 0.2409], ["Pr", 0.701, 0.8158, 0.9533], ["Pr", 0.413, 0.5113, 0.4441], ["O", 0.7078, 0.5156, 0.7978], ["Pr", 0.5882, 0.5126, 0.9567], ["Pr", 0.8367, 0.4889, 0.1245], ["O", 0.1187, 0.7356, 0.3751], ["Pr", 0.4854, 0.0399, 0.1292], ["O", 0.8152, 0.843, 0.1561], ["Pr", 0.0424, 0.3508, 0.9236], ["O", 0.2116, 0.4671, 0.9504], ["O", 0.7066, 0.3723, 0.0337], ["Pr", 0.7636, 0.0002, 0.2714], ["Pr", 0.0899, 0.6466, 0.0174], ["O", 0.7234, 0.0036, 0.6771], ["Pr", 0.5608, 0.7021, 0.2248], ["O", 0.4629, 0.397, 0.0502], ["O", 0.9067, 0.0862, 0.1584], ["O", 0.7736, 0.3807, 0.2888], ["O", 0.5625, 0.5123, 0.5634], ["O", 0.9585, 0.8918, 0.658], ["O", 0.284, 0.9604, 0.8371], ["O", 0.0509, 0.0003, 0.8947], ["O", 0.4355, 0.4642, 0.7945], ["O", 0.4171, 0.0842, 0.3088], ["O", 0.3974, 0.7754, 0.3689], ["Pr", 0.5534, 0.046, 0.7606], ["Pr", 0.7951, 0.191, 0.038], ["O", 0.3206, 0.9222, 0.0872], ["O", 0.6516, 0.2164, 0.7085], ["Pr", 0.7916, 0.3478, 0.7631], ["O", 0.9044, 0.864, 0.4291], ["O", 0.8855, 0.1117, 0.4005], ["O", 0.8112, 0.3428, 0.5697], ["Sr", 0.0287, 0.3065, 0.5971], ["O", 0.6795, 0.997, 0.4476], ["O", 0.8889, 0.2213, 0.8705], ["O", 0.1835, 0.894, 0.602], ["Pr", 0.2181, 0.0598, 0.9853], ["O", 0.7418, 0.7599, 0.7675], ["O", 0.0781, 0.8154, 0.1406], ["O", 0.9444, 0.3254, 0.092], ["O", 0.273, 0.418, 0.3128], ["O", 0.6545, 0.1379, 0.1709], ["O", 0.9291, 0.5735, 0.2894], ["O", 0.4991, 0.5211, 0.2717], ["O", 0.9636, 0.7702, 0.9149], ["O", 0.8693, 0.6464, 0.5703], ["Pr", 0.0396, 0.7358, 0.552], ["Pr", 0.9453, 0.7597, 0.2763], ["O", 0.4185, 0.1949, 0.7564], ["O", 0.4117, 0.3289, 0.5042], ["O", 0.3839, 0.7148, 0.7331], ["Pr", 0.1164, 0.8479, 0.7943], ["O", 0.165, 0.1556, 0.5266], ["Pr", 0.0199, 0.0162, 0.506], ["Pr", 0.893, 0.624, 0.7877], ["Pr", 0.2732, 0.0869, 0.6803], ["Pr", 0.2576, 0.7919, 0.2276], ["O", 0.9283, 0.1366, 0.6252], ["O", 0.6819, 0.6253, 0.0911], ["O", 0.2592, 0.6015, 0.5466], ["O", 0.5678, 0.7876, 0.5623], ["Pr", 0.8872, 0.0382, 0.7846], ["O", 0.9467, 0.5318, 0.966], ["O", 0.79, 0.9973, 0.9471], ["Pr", 0.1241, 0.5327, 0.3594], ["Pr", 0.3449, 0.7891, 0.5634], ["O", 0.972, 0.4217, 0.7554]]}, "structure_after_r2scan": {"lattice_angstrom": [[12.109, 0.156, -0.235], [0.156, 11.93, -0.241], [-0.235, -0.241, 11.998]], "sites_fractional": [["Pr", 0.2651, 0.5785, 0.7497], ["Sr", 0.9481, 0.2545, 0.2869], ["Pr", 0.3936, 0.8084, 0.9312], ["Pr", 0.8361, 0.4839, 0.4466], ["O", 0.1796, 0.6117, 0.191], ["Pr", 0.5814, 0.6605, 0.7065], ["Pr", 0.7586, 0.8391, 0.5731], ["Pr", 0.5043, 0.3428, 0.6656], ["O", 0.1845, 0.2137, 0.8505], ["Pr", 0.5046, 0.946, 0.4181], ["O", 0.5547, 0.7025, 0.9058], ["O", 0.4215, 0.9868, 0.6052], ["Pr", 0.3345, 0.4967, 0.1475], ["Sr", 0.6001, 0.3431, 0.1979], ["O", 0.5413, 0.9485, 0.9292], ["O", 0.0152, 0.407, 0.4359], ["O", 0.3963, 0.6858, 0.1141], ["Pr", 0.3473, 0.3113, 0.9121], ["O", 0.2281, 0.7112, 0.8947], ["Sr", 0.2917, 0.2203, 0.3854], ["Pr", 0.9538, 0.9305, 0.0456], ["O", 0.3564, 0.1773, 0.05], ["Pr", 0.756, 0.1522, 0.5405], ["O", 0.0802, 0.6564, 0.7158], ["O", 0.5798, 0.8952, 0.2332], ["Pr", 0.6981, 0.8264, 0.957], ["Pr", 0.4169, 0.5027, 0.4457], ["O", 0.7075, 0.5211, 0.8019], ["Pr", 0.5872, 0.5139, 0.9561], ["Pr", 0.841, 0.489, 0.1266], ["O", 0.1292, 0.7492, 0.3829], ["Pr", 0.4808, 0.0456, 0.1338], ["O", 0.8195, 0.8419, 0.1457], ["Pr", 0.0389, 0.3495, 0.9267], ["O", 0.2097, 0.46, 0.966], ["O", 0.711, 0.3718, 0.026], ["Pr", 0.7621, 0.9995, 0.2659], ["Pr", 0.1009, 0.6433, 0.0118], ["O", 0.7231, 0.0057, 0.6742], ["Pr", 0.5537, 0.6981, 0.2241], ["O", 0.4664, 0.4021, 0.0462], ["O", 0.9096, 0.084, 0.1629], ["O", 0.7822, 0.3841, 0.2827], ["O", 0.5536, 0.5079, 0.5806], ["O", 0.9571, 0.8877, 0.6588], ["O", 0.2799, 0.9578, 0.8365], ["O", 0.0477, 0.0012, 0.8994], ["O", 0.4222, 0.4589, 0.8013], ["O", 0.4112, 0.0766, 0.3113], ["O", 0.3982, 0.7799, 0.3682], ["Pr", 0.554, 0.044, 0.7553], ["Pr", 0.8001, 0.1918, 0.0392], ["O", 0.3216, 0.925, 0.085], ["O", 0.6496, 0.2204, 0.705], ["Pr", 0.7901, 0.3517, 0.7604], ["O", 0.9026, 0.857, 0.4257], ["O", 0.8835, 0.1105, 0.3994], ["O", 0.8145, 0.3424, 0.5666], ["Sr", 0.0283, 0.3046, 0.6031], ["O", 0.6832, 0.9933, 0.4431], ["O", 0.885, 0.2229, 0.8709], ["O", 0.1765, 0.8949, 0.6077], ["Pr", 0.218, 0.0634, 0.9825], ["O", 0.7418, 0.7674, 0.7712], ["O", 0.084, 0.8212, 0.1384], ["O", 0.9516, 0.32, 0.0961], ["O", 0.2734, 0.4158, 0.3117], ["O", 0.6546, 0.1389, 0.1682], ["O", 0.9358, 0.5796, 0.2952], ["O", 0.4966, 0.5194, 0.2772], ["O", 0.9715, 0.7687, 0.9104], ["O", 0.8607, 0.6485, 0.5726], ["Pr", 0.0298, 0.7347, 0.5491], ["Pr", 0.9589, 0.7624, 0.2691], ["O", 0.4172, 0.1917, 0.7612], ["O", 0.4113, 0.3216, 0.5021], ["O", 0.3858, 0.7179, 0.7241], ["Pr", 0.1149, 0.8455, 0.7952], ["O", 0.1612, 0.1491, 0.5262], ["Pr", 0.0169, 0.0137, 0.509], ["Pr", 0.895, 0.6263, 0.7868], ["Pr", 0.269, 0.0828, 0.6829], ["Pr", 0.2624, 0.7949, 0.2217], ["O", 0.9293, 0.1344, 0.6303], ["O", 0.6788, 0.613, 0.1053], ["O", 0.2583, 0.5951, 0.5368], ["O", 0.5747, 0.7847, 0.5557], ["Pr", 0.8846, 0.0378, 0.7862], ["O", 0.9504, 0.5343, 0.9741], ["O", 0.7879, 0.0032, 0.946], ["Pr", 0.1333, 0.5379, 0.364], ["Pr", 0.3323, 0.7908, 0.5542], ["O", 0.9682, 0.4244, 0.76]]}, "run_times": ["r²SCAN and HSE06 on the channel's crystal in our DFT code (4 atoms): 11 s on 16 vCPUs (Intel Xeon).", "melt, quench and vibrations of the glass with PET-MAD, 6 runs (93 atoms): 1,177 to 1,280 s each on 4 vCPUs (Intel Xeon).", "r²SCAN relaxation of the glass in our DFT code, 6 runs (93 atoms): 318 to 1,012 s each on 16 vCPUs (AMD EPYC, Intel Xeon).", "levels of the glass in our DFT code, once with HSE06 and twice with dielectric-dependent PBE0, 6 runs (93 atoms): 207 to 689 s each on 16 vCPUs (AMD EPYC, Intel Xeon).", "melt and quench of the insulator on the channel with PET-MAD, 10 runs (275 atoms): 645 to 2,006 s each on 16 vCPUs (AMD EPYC, Intel Xeon).", "r²SCAN relaxation of the stack in our DFT code, 10 runs (365 atoms): 609 to 1,443 s each on 16 vCPUs (AMD EPYC, Intel Xeon)."]}